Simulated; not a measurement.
{"formula": "SrAgBr6", "space_group": "P-1", "property": "refractive index and optical absorption", "method": {"name": "r²SCAN+rVV10 by independent particles, moved to HSE06's gap, without excitons, local fields, phonons or spin–orbit coupling", "program": "dft", "known_error": "We have no test on magnets, and in our tests on 54 other crystals with direct gaps over 1.2 eV, it missed the refractive index measured below the gap by 3% on average."}, "notes": ["The onsets share the error of HSE06's gap. We have no test on such magnets, and in our tests on 44 magnetic insulators of 3d metals HSE06 missed the measured gap by 0.7 eV on average.", "The remaining notes are on the crystal's structure and ground state.", "r²SCAN+rVV10 can choose the wrong magnetic order, or give one to a crystal that really has none."], "caution": "Some of these results are doubtful; see the notes after them.", "structure": {"cell": {"a": 4.602, "b": 7.689, "c": 7.697, "alpha": 98.83, "beta": 89.22, "gamma": 93.37}, "sites": [["Ag", "1a", 0, 0, 0], ["Sr", "1e", 0.5, 0.5, 0], ["Br", "2i", 0.0168, 0.6834, 0.8329], ["Br", "2i", 0.4309, 0.0982, 0.8005], ["Br", "2i", 0.4667, 0.3731, 0.5753]], "relaxed_in": "r²SCAN+rVV10", "starting_structure": "a calculated one from the Alexandria database"}, "values": {"refractive_index_at_long_wavelengths": 2.67, "electronic_permittivity": 7.13, "refractive_index_at_589_nm": 2.17, "refractive_index_at_589_nm_by_polarisation": {"at 35° from c": 1.94, "at 35° from a": 1.91, "nearly perpendicular to the ac plane": 2.72}, "birefringence_at_long_wavelengths": 1.745, "birefringence_at_589_nm": 0.811, "abbe_number": null, "onset_of_direct_absorption_at_1_per_μm_eV": 1.14, "onset_above_band_gap_eV": 0.11, "onset_of_direct_absorption_at_10_per_μm_eV": 1.14, "direct_absorption_at_589_nm_per_μm": 22, "efficiency_of_an_ideal_solar_cell_0.5_μm_thick_by_direct_absorption_percent": 24.0}, "ground_state": {"method": "r²SCAN+rVV10", "program": "dft", "energy_above_hull_meV_per_atom": 56, "magnetic_order": "antiferromagnetic"}, "notes_on_the_results": {"notes": ["Every transition is moved up by 0.68 eV, which makes the least direct gap 1.14 eV, as in HSE06. The band gap in HSE06 is 1.04 eV, and without phonons nothing is absorbed between the two.", "The transition across r²SCAN+rVV10's least direct gap is weak: its Kane energy 2|p|²/m is 0.25 eV, as a mean over polarisations. The first transition at that point whose mean Kane energy is 1 eV or more lies 2.23 eV higher. But absorption is strong just above that gap, so the transition across the least direct gap doesn't describe the edge.", "Up to 8 eV, the mean ε₂, smoothed by 0.1 eV, has peaks of 4.5 at 1.9 eV and 8.1 at 3.3 eV.", "Light of 589 nm lies above the direct gap, so the index there is the real part of a complex one, which we haven't tested and which can change fast with the wavelength. The mean index doesn't rise from 656 nm to 486, where it is 2.47 and 2.25, so it has no Abbe number.", "Sunlight (AM1.5G) offers 46.2 mA/cm² above the band gap of 1.04 eV, of which a film 500 nm thick on a mirror, with no reflection at its front, absorbs 35.2 by direct transitions. With only the radiative loss of a perfect absorber with that gap, a film's efficiency would be 24.0%. That is as uncertain as the absorption near the edge.", "The shift exceeds the gap that it corrects, so the strength of the absorption near the edge is uncertain. Where that absorption is strong, the index is uncertain too, even at long wavelengths. In a magnet one shift for all transitions is crude, and those within an ion's own shell, which colour many such crystals, are missing. Local fields, which are strong in a molecule or a molecular ion, would lower the index most along its bonds, and can halve the birefringence.", "The remaining notes are on the crystal's structure and ground state.", "In r²SCAN+rVV10, a gap as narrow as this crystal's is often half the real one, or less."]}, "run_times": {"this_property": ["HSE06 single point with band energies (16 atoms, 18 k-points, bands at 13 k-points, spin-polarised): 61 s on 32 vCPUs (Intel Xeon).", "r²SCAN+rVV10 single point with independent-particle optics (16 atoms, 80 k-points, 40-point k-mesh for the optics, 174 bands, k·p interpolation between the k-points, spin-polarised): 73 s on 16 vCPUs (Intel Xeon).", "r²SCAN+rVV10 single point with independent-particle optics (16 atoms, 80 k-points, 1 k-point for the optics, 32 empty bands, spin-polarised): 28 s on 16 vCPUs (AMD EPYC).", "Together these used 59 vCPU-minutes."]}}